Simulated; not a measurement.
{"material": "amorphous Ni₅₅N₃₁Si₁₄", "nominal_atomic_percent": {"N": 31.0, "Ni": 55.0, "Si": 14.0}, "how_its_cells_were_made": "The learned potential PET-MAD-S 1.6 cooled 6 melts of about 100 atoms (starting temperature 2000 to 2200 K) at 44 to 49 K/ps, with its pressure corrected to DFT's, to 45% of their starting temperature, and then to 300 K in a few ps. VASP, in r²SCAN at one k-point, without spin, then relaxed each glass's atoms and volume at 0 K. Springs keep nitrogen atoms from pairing while a cell is hot, so a real melt might lose that nitrogen as gas. So fast a quench leaves more disorder than a real glass has, and the composition may really crystallise or unmix. A quench can leave far fewer Si–N bonds than a sputtered film has.", "cells": 6, "density": {"method": "The volume that VASP's r²SCAN gave after the learned potential's quench.", "known_error": "Against 31 measured amorphous metals it was 3% high on average, and its root-mean-square error in a change was 9%.", "g_per_cm3": 6.42}, "resistivity": {"method": "Calculated by the Kubo–Greenwood formula, in r²SCAN without spin, by our plane-wave PAW DFT code, at 500 eV on a shifted 3×3×3 mesh. The formula's delta function is broadened to a half-width of 0.1 eV at 1/e of its height. The cells' conductivities are averaged over the axes and then over the cells. The structure is VASP's relaxed one, with no thermal motion, so the temperature enters only by the Fermi function. Spin–orbit coupling, localisation beyond the cell, and a real sample's impurities, voids and surfaces are left out.", "known_error": "It narrowly missed our bar on 93 measured amorphous metals with under 40% of Mn, Fe and Co. It was about 10% low on average, and the root-mean-square error of the logarithm was 26% (32% among films), against 53% for one constant. By a split made afterwards, the 71 that are based on transition metals give 21% against 28%, with 83% of clearly different pairs in the right order, where our bar is 85%. All ten that measure over 300 µΩ cm came out at 0.4 to 0.7 of that. Only one of the 93 held nitrogen, and none was a boride or phosphide of an early transition metal.", "numerical_tests": "In tests on other cells, a 4×4×4 mesh moved seven resistivities by −2 to +7%. In PBEsol, 200 atoms moved three glasses' by about 1%, and raised a better conductor's by 19%. Our own sum on VASP's matrix elements agreed within 3% in three cells, in r²SCAN and PBEsol.", "cautions": ["Some of these results are doubtful; see the notes after them."], "at_300_k_microohm_cm": 277.0, "its_standard_error_over_the_cells": 7.0, "by_cell_microohm_cm": {"1": 278.0, "2": 287.0, "3": 273.0, "4": 305.0, "5": 273.0, "6": 250.0}, "at_other_broadenings_microohm_cm": {"0.05 eV": 300.0, "0.2 eV": 256.0, "0.4 eV": 239.0}, "notes_on_the_results": {"cautions": ["In cells 1, 2, 3, 4, 5 and 6, the program found no broadening at which the conductivity is level at 300 K.", "The ten checked alloys that were calculated at over 200 µΩ cm came out at 0.5 to 1.4 of their measured values, and mostly too low."]}}, "thermal_conductivity": {"method": "The electrons' part is from the same Kubo–Greenwood sums, in r²SCAN without spin, by our plane-wave PAW DFT code. The vibrations' part is by the harmonic theory of Allen and Feldman, in r²SCAN without spin, by our plane-wave PAW DFT code. That relaxed the atoms of cells 1 and 2 again, and found the force constants by perturbation theory, at 500 eV and Γ with the levels smeared by 0.2 eV. They were interpolated to 4×4×4 wavevectors, and the theory's delta function was given a standard deviation of 0.83 to 0.86 meV. The structure is frozen at every temperature. Anharmonicity and the long free paths of sound waves are left out.", "known_error": "It failed our check on 17 totals from laboratories, with a root-mean-square error of the logarithm of 44%, against 42% for a guess from one resistivity for all. Without one paper's three Fe–Sn films, whose values are indirect, those are 27 and 39%. By a split made afterwards, the seven non-magnetic ones, all bulk glasses of Zr or Pd, give 9 and 15%, but are too few to judge by. The electrons' part has the resistivity's error. In five non-magnetic glasses the vibrations' part was 0.4 to 0.8 of what the measured total leaves after the Wiedemann–Franz law. Only room temperature was compared.", "total_at_300_k_w_per_m_k": 3.4, "electrons_part_at_300_k_w_per_m_k": 2.73, "their_lorenz_number_v2_per_k2": 2.52e-08, "vibrations_part_at_300_k_w_per_m_k": 0.67, "total_by_temperature_w_per_m_k": {"100 K": 1.33, "150 K": 1.89, "200 K": 2.41, "250 K": 2.91, "300 K": 3.4, "400 K": 4.38, "500 K": 5.38, "600 K": 6.39}}, "thermopower": {"method": "The same Kubo–Greenwood sums, in r²SCAN without spin, by our plane-wave PAW DFT code.", "known_error": "It isn't converged in the mesh or the broadening, and halving or doubling that flipped its sign in about a third of 270 alloys. In three papers' nine glasses, eight of them based on Ca or Ga, its sign was right, and its root-mean-square error was 4 µV/K, against 6 for guessing zero. It didn't follow their changes with composition.", "at_300_k_microvolt_per_k": 2.7, "its_standard_error_over_the_cells": 2.0, "at_other_broadenings_microvolt_per_k": {"0.05 eV": 3.0, "0.2 eV": 1.8}}, "density_of_states": {"method": "Our sums over the same levels, in r²SCAN without spin, by our plane-wave PAW DFT code, each broadened by exp(−x²/s²) with s = 0.15 eV, and counting both spins.", "known_error": "It wasn't checked against measurements. A measured Sommerfeld coefficient is larger than the bare one, by the electrons' coupling to vibrations and spins.", "at_the_fermi_level_per_ev_and_atom": 0.52, "bare_sommerfeld_coefficient_mj_per_k2_and_mole_of_atoms": 1.2, "by_depth_below_the_fermi_level_per_ev_and_atom": {"0.5 eV": 0.88, "1 eV": 1.5, "1.5 eV": 1.78, "2 eV": 1.54, "2.5 eV": 1.33, "3 eV": 1.22, "3.5 eV": 0.88, "4 eV": 0.44, "4.5 eV": 0.48, "5 eV": 0.46, "5.5 eV": 0.46, "6 eV": 0.52, "6.5 eV": 0.53, "7 eV": 0.49, "7.5 eV": 0.45, "8 eV": 0.29}}, "thermodynamics": {"method": "Our harmonic sums over the modes of cells 1 and 2, in r²SCAN without spin, by our plane-wave PAW DFT code, at constant volume and with no part for electrons or spins.", "known_error": "They weren't checked against measurements. They leave out anharmonicity, expansion, the glass transition and the configurational entropy.", "heat_capacity_j_per_g_k": {"100 K": 0.233, "150 K": 0.33, "200 K": 0.398, "250 K": 0.447, "300 K": 0.482, "400 K": 0.528, "500 K": 0.555, "600 K": 0.571}, "vibrational_entropy_at_300_k_j_per_k_and_mole_of_atoms": 22.3, "zero_point_energy_mev_per_atom": 62.8}, "run_times": ["r²SCAN ground state and Kubo–Greenwood sums in our DFT code, 6 runs (98 to 102 atoms): 127 to 165 s each on 16 vCPUs (AMD EPYC).", "r²SCAN relaxation, perturbation theory and Allen–Feldman sums in our DFT code, 2 runs (98 to 102 atoms): 498 to 567 s each on 16 vCPUs (AMD EPYC)."]}